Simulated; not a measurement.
{"formula": "Ba4ZrOs3O12", "space_group": "R-3m", "property": "refractive index and optical absorption", "method": {"name": "r²SCAN by independent particles, moved to HSE06's gap, without excitons, local fields, phonons or spin–orbit coupling", "program": "dft", "known_error": "In our test on PbTe, whose gap spin–orbit coupling nearly closes, this method falsely made it a solar cell of 28% efficiency."}, "notes": ["Spin–orbit coupling, which is left out, may change the gap and this spectrum.", "The onsets share the error of HSE06's gap. In our one test on a magnet of a 4d or 5d metal HSE06's gap was about 2 eV wider than the measured one, and in 44 magnetic insulators of 3d metals it missed by 0.7 eV on average.", "Coordinates of k are in the reciprocal axes of the conventional cell.", "The remaining notes are on the crystal's structure and ground state.", "With spin–orbit coupling a gap in r²SCAN is usually too narrow, so it needn't be nearer the real one than the gap without.", "The magnetic orders were compared without spin–orbit coupling, which is strong on Os, and can change which is lowest.", "r²SCAN can choose the wrong magnetic order, or give one to a crystal that really has none."], "caution": "Some of these results are doubtful; see the notes after them.", "structure": {"cell": {"a": 5.815, "c": 29.178}, "sites": [["Ba", "6c", 0, 0, 0.1296], ["Ba", "6c", 0, 0, 0.2862], ["Zr", "3a", 0, 0, 0], ["Os", "3b", 0, 0, 0.5], ["Os", "6c", 0, 0, 0.412], ["O", "18h", 0.1561, 0.8439, 0.4549], ["O", "18h", 0.1628, 0.8372, 0.6263]], "relaxed_in": "r²SCAN", "starting_structure": "a calculated one from the Open Quantum Materials Database"}, "values": {"refractive_index_at_long_wavelengths": 2.82, "electronic_permittivity": 7.94, "refractive_index_at_589_nm": 1.98, "refractive_index_at_589_nm_by_polarisation": {"across c": 1.89, "along c": 2.15}, "birefringence_at_long_wavelengths": 1.162, "birefringence_at_589_nm": 0.259, "abbe_number": null, "onset_of_direct_absorption_at_1_per_μm_eV": 1.38, "onset_above_band_gap_eV": 0.2, "onset_of_direct_absorption_at_10_per_μm_eV": 1.47, "direct_absorption_at_589_nm_per_μm": 2.9, "efficiency_of_an_ideal_solar_cell_0.5_μm_thick_by_direct_absorption_percent": 25.8}, "ground_state": {"method": "r²SCAN", "program": "dft", "energy_above_hull_meV_per_atom": 25, "magnetic_order": "antiferromagnetic"}, "notes_on_the_results": {"notes": ["Spin–orbit coupling takes much of r²SCAN's gap, so this spectrum, which lacks it, may be far from the real one.", "Every transition is moved up by 0.91 eV, which makes the least direct gap 1.36 eV, as in HSE06. The band gap in HSE06 is 1.18 eV, and without phonons nothing is absorbed between the two.", "The transition across r²SCAN's least direct gap, at the zone-boundary point k = (0, 0.5, 1), is forbidden or nearly so: its Kane energy 2|p|²/m is under 0.01 eV. No transition at that point up to 3.0 eV higher has a mean Kane energy of 1 eV.", "The polarisations' onsets lie close together: their spread, from where one reaches 1 per μm to where all do, is 0.03 eV.", "Up to 8 eV, the mean ε₂, smoothed by 0.1 eV, has peaks of 13 at 1.6 eV, 11 at 2.7 eV and 3.6 at 5.0 eV.", "Light of 589 nm lies above the direct gap, so the index there is the real part of a complex one, which we haven't tested and which can change fast with the wavelength. The mean index rises by 2.6319 from 656 to 486 nm, for an Abbe number of 0.4, which doesn't count, since the crystal absorbs at or near those wavelengths.", "Sunlight (AM1.5G) offers 40.9 mA/cm² above the band gap of 1.18 eV, of which a film 500 nm thick on a mirror, with no reflection at its front, absorbs 31.7 by direct transitions. With only the radiative loss of a perfect absorber with that gap, a film's efficiency would be 25.8%. That is as uncertain as the absorption near the edge.", "The shift exceeds the gap that it corrects, so the strength of the absorption near the edge is uncertain. Where that absorption is strong, the index is uncertain too, even at long wavelengths. In a magnet one shift for all transitions is crude, and those within an ion's own shell, which colour many such crystals, are missing. If p, d or f levels of Os form a band edge, spin–orbit coupling mixes them, which can brighten a weak or forbidden transition, though not one that parity forbids.", "HSE06 can hold up moments and open a false gap in a compound of a 4d or 5d metal that is really a metal, as many ruthenates and molybdates are.", "The remaining notes are on the crystal's structure and ground state.", "Without a U, the gap in r²SCAN of a compound with moments on an open d shell can be several times too narrow.", "By the formula's charges, its Os has four 5d electrons, and in an octahedron spin–orbit coupling usually leaves such an ion with no moment (J = 0). So the real crystal may well have no moments on Os, and no order of them. In our tests K₂OsBr₆ and Ba₂YIrO₆ kept their moments even with the coupling, though both are really non-magnetic (Warzanowski et al., doi:10.1103/PhysRevB.108.125120, 2023; and Hammerath et al., arXiv:1707.06027, 2017)."]}, "run_times": {"this_property": ["HSE06 single point with band energies (20 atoms, 36 k-points, bands at 2 k-points, spin-polarised): 1.9 min on 16 vCPUs (Intel Xeon).", "r²SCAN single point with independent-particle optics (20 atoms, 196 k-points, 187 bands, k·p interpolation between the k-points, spin-polarised): 2.2 min on 16 vCPUs (Intel Xeon).", "r²SCAN single point with independent-particle optics (20 atoms, 196 k-points, 1 k-point for the optics, 64 empty bands, spin-polarised): 3.6 min on 16 vCPUs (Intel Xeon).", "Together these used 2.1 vCPU-hours."]}}